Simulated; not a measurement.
{"formula": "Y6Te5Se", "space_group": "C2/m", "property": "band gap", "method": {"name": "HSE06, without phonons or spin–orbit coupling, but for the values that name the coupling", "program": "dft", "known_error": "In our tests HSE06 closed several narrow gaps, of up to 0.3 eV, and an optical one of 0.75 eV. A zero can also be false where the real crystal has a lower symmetry."}, "notes": ["The calculation keeps the crystal's symmetry, so it could miss a gap that needs orbitals or charges to order, or atoms to pair."], "values": {"band_gap_eV": 0.0, "band_gap_with_spin_orbit_eV": 0.0}, "structure": {"cell": {"a": 7.468, "b": 12.916, "c": 7.431, "beta": 109.28}, "sites": [["Y", "4i", 0.2786, 0, 0.737], ["Y", "8j", 0.2252, 0.3485, 0.7272], ["Te", "2a", 0, 0, 0], ["Te", "4g", 0, 0.3233, 0], ["Te", "4h", 0, 0.1641, 0.5], ["Se", "2d", 0, 0.5, 0.5]], "relaxed_in": "r²SCAN+rVV10", "starting_structure": "a calculated one from the Alexandria database"}, "ground_state": {"method": "r²SCAN+rVV10", "program": "dft", "energy_above_hull_meV_per_atom": 31, "band_gap_eV": 0.0, "band_gap_with_spin_orbit_eV": 0.0, "magnetic_order": "none"}, "notes_on_the_results": {"notes": ["When HSE06 is made self-consistent with spin–orbit coupling, there is still no gap."]}, "run_times": {"this_property": ["HSE06 single point with band energies (12 atoms, 60 k-points, bands at 8 k-points): 32 s on 32 vCPUs (AMD EPYC).", "r²SCAN+SOC single point with band energies (12 atoms, 100 k-points, with a search for the band edges over many further k-points): 24 s on 16 vCPUs (AMD EPYC).", "HSE06+SOC single point with band energies (12 atoms, 60 k-points, bands at 2 k-points): 7.2 min on 16 vCPUs (AMD EPYC).", "r²SCAN single point (12 atoms, 3×3×3 k-mesh): 8 s on 4 vCPUs (AMD EPYC).", "r²SCAN single point (12 atoms, 288 k-points): 15 s on 16 vCPUs (AMD EPYC).", "r²SCAN single point with band energies (12 atoms, 135 k-points, bands at 211 k-points): 19 s on 16 vCPUs (AMD EPYC).", "Together these used 2.5 vCPU-hours."]}}